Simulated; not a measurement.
{"formula": "Gd2GeI2", "space_group": "P-3m1", "property": "one free layer's structure and bands, and the energy to peel it off the crystal", "method": {"name": "r²SCAN+rVV10, with HSE06 for the gap that is marked so", "program": "dft", "known_error": "Layers with moments or a Hubbard U are all but untested against measurement, and in our tests of r²SCAN+rVV10 on others its exfoliation energies lay within the wide scatter of measurements for three crystals and 35% under the one measurement for a fourth, the gaps of 11 monolayers were on average a fifth narrower than tunnelling spectra give on a substrate (which itself narrows them), and the ionisation energies of three dichalcogenides were within 0.15 eV of the usual values on a substrate, so that with the narrow gaps their affinities came out 0.4 to 0.6 eV too large, while wide-gap BN's ionisation energy was 1.5 eV too small. Those tests were all without HSE06."}, "notes": ["The gap is called direct or indirect in the zone of the layer's magnetic cell.", "The layer's other figures leave out spin–orbit coupling.", "The free layer keeps the order of spins that it has within the crystal, and no other was tried.", "The shortest contact between the crystal's layers is I–I.", "The layer was relaxed with about 14 Å of vacuum between its images, keeping its symmetry, and wasn't tested for distortions or unstable vibrations. Its cell is converged to about 0.3% by its stress, with any steps made between relaxations in fixed cells.", "The space group and the ground state are the bulk crystal's, as are the sizes of the errors in the later notes, though their warnings about the method hold for the layer too.", "The remaining notes are on the crystal's structure and ground state.", "r²SCAN+rVV10 can choose the wrong magnetic order, or give one to a crystal that really has none."], "caution": "Some of these results are doubtful; see the notes after them.", "structure": {"free_layer": {"layer_group_in_its_standard_setting": "p-3m1", "cell": {"a": 4.25, "b": 7.372, "gamma": 90.0}, "columns": ["element", "x", "y", "height_Å", "moment_within_its_sphere_μB"], "atoms": [["Gd", 0.0, 0.6669, -1.582, -7.06], ["Gd", 0.5, 0.1669, -1.582, 7.06], ["Gd", 0.0, 0.3331, 1.582, 7.06], ["Gd", 0.5, 0.8331, 1.582, -7.06], ["Ge", 0.0, 0.0, 0.0, 0.0], ["Ge", 0.5, 0.5, 0.0, 0.0], ["I", 0.0, 0.3339, -3.596, -0.01], ["I", 0.5, 0.8339, -3.596, 0.01], ["I", 0.0, 0.6661, 3.596, 0.01], ["I", 0.5, 0.1661, 3.596, -0.01]], "relaxed_in": "r²SCAN+rVV10"}, "bulk_crystal": {"cell": {"a": 4.253, "c": 10.645}, "sites": [["Gd", "2d", "1/3", "2/3", 0.1484], ["Ge", "1a", 0, 0, 0], ["I", "2d", "1/3", "2/3", 0.6627]], "relaxed_in": "r²SCAN+rVV10", "starting_structure": "a calculated one from the Open Quantum Materials Database"}}, "values": {"exfoliation_energy_meV_per_Å2": 13.6, "exfoliation_energy_meV_per_atom": 43, "exfoliation_energy_from_a_better_stacking_meV_per_Å2": 14.0, "layer_band_gap_eV": 0.44, "layer_gap_is_direct": true, "layer_valence_top_at": "Γ", "layer_conduction_bottom_at": "Γ", "layer_band_gap_hse06_eV": 0.58, "layer_band_gap_with_spin_orbit_eV": 0.37, "layer_ionisation_energy_eV": 4.84, "layer_electron_affinity_eV": 4.4, "layer_magnetic_order": "antiferromagnetic", "layer_thickness_between_outermost_nuclei_Å": 7.19, "layer_strain_when_freed_percent": 0.0, "layer_spacing_in_the_crystal_Å": 10.64, "shortest_contact_between_layers_Å": 4.25}, "ground_state": {"method": "r²SCAN+rVV10", "program": "dft", "energy_above_hull_meV_per_atom": 0, "magnetic_order": "antiferromagnetic"}, "notes_on_the_results": {"notes": ["By an estimate from runs of rigid layers, the crystal would gain 0.4 meV/Å² by sliding its layers to another stacking.", "Where the edges lie is less sure than the gap, since other valleys may come close.", "In HSE06, by the DFT code, at the same positions and without spin–orbit coupling, the layer's gap is 0.58 eV. The crystal's gap in HSE06 is 0.50 eV.", "In the DFT code's r²SCAN+rVV10, the layer's gap is 0.37 eV with spin–orbit coupling and 0.44 eV without. The gaps alone don't show whether it has inverted the bands. The run with the coupling was started with the spins along the layer's normal.", "The cell given is the layer's magnetic one, with 2 times the area of its chemical cell.", "The remaining notes are on the crystal's structure and ground state.", "In r²SCAN+rVV10, a gap as narrow as this crystal's is often half the real one, or less."]}, "run_times": {"this_property": ["r²SCAN+rVV10 single point, 7 runs (10 atoms, spin-polarised): from 11 s (40 k-points, cell with vacuum) to 22 s (160 k-points) on 16 vCPUs, summing to 1.8 min.", "r²SCAN+rVV10 relaxation in a fixed cell (10 atoms, 40 k-points, spin-polarised, cell with vacuum, 3 steps): 16 s on 16 vCPUs (AMD EPYC).", "r²SCAN+rVV10 single point with band energies, 13 runs (10 atoms, spin-polarised): from 12 s (18 k-points, bands at 12 k-points) to 37 s (40 k-points, bands at 79 k-points, cell with vacuum) on 16 vCPUs (AMD EPYC), summing to 5.2 min.", "HSE06 single point with band energies, 2 runs (10 atoms, 15 k-points, bands at 4 k-points, spin-polarised, cell with vacuum): 37 to 46 s each on 32 vCPUs (AMD EPYC).", "HSE06 single point with band energies, 2 runs (10 atoms, 30 k-points, bands at 4 k-points, spin-polarised): 60 s each on 16 vCPUs (AMD EPYC).", "PBEsol+U single point, 4 runs (10 atoms, spin-polarised): from 5 s (8 k-points) to 11 s (6 k-points, cell with vacuum) on 4 vCPUs (AMD EPYC), summing to 33 s.", "PBEsol+U search for the lowest filling of the orbitals, 2 runs (10 atoms, spin-polarised, light settings): 26 s (8 k-points) and 43 s (6 k-points, cell with vacuum) on 4 vCPUs (AMD EPYC).", "r²SCAN+rVV10+SOC single point with band energies, 2 runs (10 atoms, 18 k-points): 41 s (bands at 12 k-points) and 45 s (with a search for the band edges over many further k-points) on 16 vCPUs (AMD EPYC).", "Together these used 3.7 vCPU-hours."]}}